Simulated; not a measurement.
{"film": "amorphous In–Zn oxide (In:Zn = 1:3)", "defect": "one added H", "series": "Added H atoms in amorphous In–Zn oxide (In:Zn = 1:3), from site to site", "method": "Plane-wave PAW DFT in our DFT code, at the one k-point (¼, ¼, ¼) and at the film's own fixed lattice. r²SCAN found the structures, with the middle of a smooth cutoff at 330 eV in the searches and then at 540 eV. HSE06, DD-PBE0 and HISS are single points at those structures, at 510 eV. DD-PBE0 has 1/ε∞ = 0.252 of exact exchange, by the film's calculated ε∞, and HISS is a double range-separated hybrid. An even number of electrons was relaxed without spin, and then tested for a lower magnetic state in r²SCAN, but in the hybrids only at saddles with a narrow gap. \"HSE06, relaxed\" is no single point, but has each structure converged again in HSE06. At each charge DFT relaxed starting structures about the site, and for a full shell that stayed there a learned potential proposed more. The lowest form at the site was taken, which needn't be the lowest in the cell. Where hops were searched, it then settled, step by step, into any lower minimum that it reaches with its electrons kept, either over less than 0.2 eV or, if that minimum is no hop away, by a way no higher than its lowest hop. Values are for the settled form unless they say otherwise. H was searched throughout one sphere, of radius 3.5 Å about an O, so its forms lie at different places. At +1 it's a hydroxyl. At −1 it was searched as H⁻ on metal, and separately as a hydroxyl beside two electrons that metals trap within 4.2 Å of the H, and a level takes the lower of those in each method unless it says otherwise. That second search mostly began by drawing two metals together as the O between them made way. It had no learned potential, hops or settling, so how fast its form arises is unknown, and charge 0 wasn't started from it. A hop moves an O or H by over 1.5 Å to another site, or changes what an H is bonded to. It keeps any trapped electrons at every minimum and saddle on its way, and in r²SCAN has a barrier back of at least 0.15 eV. Its barrier is r²SCAN's highest saddle over the start, with no zero-point energy or correction for images. Where it has several, those within 0.1 eV of that one were tested too, and some lower ones, as where its prefactor is large. Its rate adds the waiting time over any of them that lengthens the wait by a quarter or more in some method. An untested one may still be the slowest. A rate is along that one way, and counts no time in any minimum but the start. A hop's end may fall further. A single hop may be undone, so these aren't the activation energies of diffusion. Climbing-image nudged elastic bands (NEBs) ran towards the likeliest neighbouring minima. A saddle was sought at each hump, and any that converged was relaxed down both sides, until saddles, or NEBs with no hump, joined the two ends, or a few rounds had run. The lowest hops found are given, with each sort of end in turn. Rates are from harmonic transition-state theory with quantum modes and no thermal expansion, times Skodje and Truhlar's tunnelling factor for a parabolic barrier. A prefactor is one saddle's rate divided by exp(−barrier/kT), so it includes the zero-point energy, which the barrier leaves out. Every method's rate has r²SCAN's prefactor, in which any other mode within 15 cm⁻¹ of zero counts as 15. The modes are the whole cell's, at the lower cutoff. Structures and charges are r²SCAN's. In, Ga and Zn count as bonded to O within 2.65, 2.35 and 2.5 Å, and to H within 2.45, 2.2 and 2.25. A bond to O is broken or made if it passes that by 0.15 Å on both sides. Coordinates are in Å from the O, the vacant site, the H or the middle of two H.", "film's_making": "The film is modelled by 7 cubic, periodic and stoichiometric cells of 153 atoms, with no surface and no hydrogen of their own. A learned potential cooled each from a melt, at 30 K/ps from 1,900 to 700 K, at no pressure. Most compositions were cooled more slowly, but those like this one then tend to crystallise. 3 more of this film's cells were dropped for beginning to crystallise. r²SCAN relaxed the cells to zero pressure, though a cube keeps a shear stress of about 1 GPa, and aged them: it put a vacancy (neutral, and +2) or a proton at each O, or a hydride beside each metal atom, relaxed, undid that and relaxed again, and kept any form that was over 0.04 eV lower with no O–O or metal–metal bond. A wider search can still find lower ones. A sputtered or ALD film isn't made so, and its structure may differ.", "known_errors": "At 34 sites r²SCAN's search was repeated with twice the effort and another seed. Of their 50 lowest barriers, 37 stayed within 0.05 eV. The rest moved by a median of 24%, and three several-fold, mostly as the defect began in another form. At the full cutoff and with opposite finite differences, 12 hops' r²SCAN prefactors moved by 0.08 of a decade (root mean square; 20%), but the harmonic approximation itself wasn't tested. Converged again in cells eight times as large, in r²SCAN at the lower cutoff, 61 barriers moved by 0.10 eV (root mean square; 12% of their mean), and most where the defect rearranges the film widely. Nine more had saddles whose filled level lay over r²SCAN's conduction edge or within 0.3 eV of it, and at least four of those ionised. Even with their electrons kept at the defect, the nine fell by 25% on average (17% in HSE06 at those structures), and two by over 75%. At the same structures, 31 r²SCAN barriers differed in VASP by 0.05 eV (root mean square; 6%). Against the RPA at the same structures, 36 barriers of defects with H were on average 12% lower in r²SCAN, and 7 to 8% in HSE06 and DD-PBE0, while HISS's scattered by 12%. For 24 of bare vacancies, the root mean square difference was 5% in HSE06 and DD-PBE0, 10% in r²SCAN and 14% in HISS. ", "lab_check": "We found no measurement of single hops in a film, or of H⁻'s, so only H⁺'s long-range diffusion was tested. For H⁺ in crystalline In₂O₃, HSE06's diffusivity at 450 °C was 6 times the measured one, within our bar of 30 times, but its activation energy was 44% (0.21 eV) too high, which misses our bar of 25%. In amorphous InGaZnO₄, HSE06's diffusivity (a geometric mean of eight cells) was off from four measured ones by a factor of 12 (from the logarithms' root mean square), within the bar of 30, being about 12 times too low at 100 °C and 19 times too high at 400. Its activation energy was 54% (0.44 eV) over the slope through those four, which misses the bar of 25%, and the other methods' were 46 to 68% over. The search was widened after the first comparison, in which HSE06 had a factor of 14 and 61%. The four are from one study, by way of a later paper's figure, of films rich in H whose ratio we took to be 1:1:1, and don't lie on one line: deuterium's slope up to 200 °C is 0.89 eV, and H's from 300 °C is 1.29. In crystalline ZnO, where we set no bar as measured slopes disagree, HSE06's diffusivity at 300 °C was about 85 times two measured ones, which traps may lower. Models of films' anneals and transistors' drift that were built on like calculations have missed their tests against measurements.", "cell": {"atoms": "In18 Zn54 O81", "side_Å": 12.42, "film's_density_g/cm³": 6.03}, "site": "cell 7, site 131, an O that was chosen at random, apart from its cell's others", "charges": [{"charge": "+1", "start": {"hydrogen_is": "a hydroxyl", "hydrogen": [{"nearest_O_Å": 0.964, "next_O_Å": 2.37, "between_those_O_Å": 2.7, "nearest_O's_metals": "Zn at 1.93 Å (4 O), Zn at 2.11 Å (5 O), Zn at 2.15 Å (5 O)", "Bader_charge_e": 0.56}]}, "search": "48 relaxations at neighbouring places, 100 NEBs and 107 saddles", "hops": [{"hop": "the proton moves to another O", "saddles_on_the_way": 3, "at_the_highest": "a rearrangement on the way", "H_moves_Å": [2.39], "film's_change": {"furthest_move": "O by 0.87 Å", "move_over_0.5_Å": "1 O", "bonds_broken": "1 Zn–O", "bonds_made": "1 Zn–O"}, "saddle": {"its_unstable_mode_moves_most": "H", "hydrogen": [{"nearest_O_Å": 0.971, "next_O_Å": 2.07, "between_those_O_Å": 2.63, "nearest_O's_metals": "Zn at 1.95 Å (4 O), In at 2.12 Å (5 O), Zn at 2.22 Å (5 O)", "Bader_charge_e": 0.59}], "atoms_within_3.5_Å_of_the_moving_H_xyz": "H 0.00 0.00 0.00; O -0.46 -0.85 0.03; O -0.78 1.45 1.24; Zn -2.23 0.42 0.43; Zn 0.22 -1.76 1.62; O 1.66 1.50 -0.89; Zn 0.24 2.51 0.12; Zn 2.56 0.10 0.03; In -1.30 -1.79 -1.68; O 2.18 -1.39 1.45; O 0.78 -2.30 -2.32; O -3.15 -1.13 -0.81", "imaginary_wavenumber_cm⁻¹": 117}, "end": {"hydrogen_is": "a hydroxyl", "hydrogen": [{"nearest_O_Å": 1.017, "next_O_Å": 1.58, "between_those_O_Å": 2.6, "nearest_O's_metals": "Zn at 2.01 Å (4 O), Zn at 2.02 Å (4 O), In at 2.15 Å (5 O)", "Bader_charge_e": 0.63}]}, "end_over_the_start_eV": {"r²SCAN": 0.29, "HSE06": 0.34, "DD-PBE0": 0.35, "HISS": 0.47, "HSE06, relaxed": 0.35}, "barrier_eV": {"r²SCAN": 0.63, "HSE06": 0.64, "DD-PBE0": 0.65, "HISS": 0.64, "HSE06, relaxed": 0.65}, "barrier's_range_across_methods": {"eV": 0.03, "percent_of_their_mean": 4}, "zero-point_change_eV": -0.01, "rates": {"100 °C": {"prefactor_THz": 3.9, "log10_of_the_rate_per_second": {"r²SCAN": 4.1, "HSE06": 3.9, "DD-PBE0": 3.9, "HISS": 3.9, "HSE06, relaxed": 3.7}, "range_in_decades": 0.3, "H's_rate_over_D's": 1.1}, "250 °C": {"prefactor_THz": 3.9, "log10_of_the_rate_per_second": {"r²SCAN": 6.5, "HSE06": 6.4, "DD-PBE0": 6.4, "HISS": 6.4, "HSE06, relaxed": 6.3}, "range_in_decades": 0.2, "H's_rate_over_D's": 1.1}, "400 °C": {"prefactor_THz": 3.9, "log10_of_the_rate_per_second": {"r²SCAN": 7.9, "HSE06": 7.8, "DD-PBE0": 7.8, "HISS": 7.8, "HSE06, relaxed": 7.7}, "range_in_decades": 0.2, "H's_rate_over_D's": 1.1}}}, {"hop": "the proton moves to another O", "saddles_on_the_way": 1, "H_moves_Å": [1.8], "film's_change": {"furthest_move": "O by 0.91 Å", "move_over_0.5_Å": "2 O", "bonds_broken": "2 In–O and 2 Zn–O", "bonds_made": "1 Zn–O"}, "saddle": {"its_unstable_mode_moves_most": "H", "hydrogen": [{"nearest_O_Å": 1.223, "next_O_Å": 1.32, "between_those_O_Å": 2.52, "nearest_O's_metals": "Zn at 2.08 Å (4 O), Zn at 2.15 Å (4 O), Zn at 2.22 Å (4 O), Zn at 2.29 Å (4 O)", "Bader_charge_e": 0.6}], "atoms_within_3.5_Å_of_the_moving_H_xyz": "H 0.00 0.00 0.00; O 1.03 0.07 0.65; O -1.06 0.21 -0.75; Zn 0.16 2.17 0.34; Zn -0.48 1.12 -2.35; Zn 2.40 1.04 -0.59; Zn 1.84 -2.00 0.65; O 0.98 2.22 -1.41; Zn -2.77 0.94 0.19; O -1.53 2.31 1.05; Zn 1.15 -0.08 2.79; Zn -0.77 -2.03 2.30; O -0.78 -0.21 3.09; O 1.34 -2.67 -1.15; Zn -0.65 -2.99 -1.06; Zn 1.66 -1.21 -2.55; Zn -2.60 -0.74 -1.96; O -1.39 -2.96 0.77", "imaginary_wavenumber_cm⁻¹": 1257}, "end": {"hydrogen_is": "a hydroxyl", "hydrogen": [{"nearest_O_Å": 0.982, "next_O_Å": 2.2, "between_those_O_Å": 3.12, "nearest_O's_metals": "Zn at 2.12 Å (4 O), Zn at 2.14 Å (4 O), Zn at 2.22 Å (4 O)", "Bader_charge_e": 0.58}]}, "end_over_the_start_eV": {"r²SCAN": 0.78, "HSE06": 0.91, "DD-PBE0": 0.91, "HISS": 1.12, "HSE06, relaxed": 0.91}, "barrier_eV": {"r²SCAN": 1.1, "HSE06": 1.26, "DD-PBE0": 1.27, "HISS": 1.57, "HSE06, relaxed": 1.26}, "barrier's_range_across_methods": {"eV": 0.47, "percent_of_their_mean": 36}, "zero-point_change_eV": -0.2, "rates": {"100 °C": {"prefactor_THz": 17000.0, "log10_of_the_rate_per_second": {"r²SCAN": 1.4, "HSE06": -0.8, "DD-PBE0": -0.9, "HISS": -4.9, "HSE06, relaxed": -0.8}, "range_in_decades": 6.3, "H's_rate_over_D's": 5.8}, "250 °C": {"prefactor_THz": 2900.0, "log10_of_the_rate_per_second": {"r²SCAN": 4.8, "HSE06": 3.3, "DD-PBE0": 3.2, "HISS": 0.3, "HSE06, relaxed": 3.3}, "range_in_decades": 4.5, "H's_rate_over_D's": 3.5}, "400 °C": {"prefactor_THz": 1200.0, "log10_of_the_rate_per_second": {"r²SCAN": 6.8, "HSE06": 5.6, "DD-PBE0": 5.6, "HISS": 3.3, "HSE06, relaxed": 5.6}, "range_in_decades": 3.5, "H's_rate_over_D's": 2.7}}, "notes": ["Its prefactor is unusually large, as the modes are much softer at the saddle. The harmonic rate may be too high."]}, {"hop": "the proton moves to another O", "saddles_on_the_way": 2, "H_moves_Å": [3.21], "film's_change": {"furthest_move": "Zn by 0.75 Å", "move_over_0.5_Å": "3 Zn and 1 O", "bonds_broken": "1 In–O and 4 Zn–O", "bonds_made": "1 Zn–O"}, "saddle": {"its_unstable_mode_moves_most": "H", "hydrogen": [{"nearest_O_Å": 1.174, "next_O_Å": 1.31, "between_those_O_Å": 2.48, "nearest_O's_metals": "Zn at 2.02 Å (4 O), Zn at 2.10 Å (4 O), Zn at 2.12 Å (4 O), Zn at 2.22 Å (4 O)", "Bader_charge_e": 0.6}], "atoms_within_3.5_Å_of_the_moving_H_xyz": "H 0.00 0.00 0.00; O 0.99 0.62 0.11; O -1.15 -0.61 -0.07; Zn 0.39 0.54 2.04; Zn -0.74 -0.69 -1.95; O 1.16 -1.15 -2.11; Zn 0.70 2.71 -0.01; Zn 2.00 0.70 -1.87; Zn 2.69 -0.35 0.89; O -1.38 0.82 2.40; Zn -2.67 -0.34 1.45; O -1.50 1.08 -2.45; Zn -2.27 1.98 -0.95; O 1.81 -0.65 2.61; Zn -2.49 -2.05 -0.63; Zn 1.83 -2.62 -1.06; O -1.16 3.19 0.27; O 1.36 2.54 -1.85", "imaginary_wavenumber_cm⁻¹": 850}, "end": {"hydrogen_is": "a hydroxyl", "hydrogen": [{"nearest_O_Å": 0.973, "next_O_Å": 1.91, "between_those_O_Å": 2.83, "nearest_O's_metals": "Zn at 2.04 Å (4 O), Zn at 2.06 Å (4 O), Zn at 2.08 Å (4 O)", "Bader_charge_e": 0.56}]}, "end_over_the_start_eV": {"r²SCAN": 1.03, "HSE06": 1.12, "DD-PBE0": 1.12, "HISS": 1.26, "HSE06, relaxed": 1.12}, "barrier_eV": {"r²SCAN": 1.28, "HSE06": 1.44, "DD-PBE0": 1.45, "HISS": 1.74, "HSE06, relaxed": 1.44}, "barrier's_range_across_methods": {"eV": 0.46, "percent_of_their_mean": 31}, "zero-point_change_eV": -0.19, "other_saddles_that_slow_it": [{"over_r²SCAN's_highest_eV": {"r²SCAN": -0.05, "HSE06": -0.1, "DD-PBE0": -0.11, "HISS": -0.23}, "imaginary_wavenumber_cm⁻¹": 98, "zero-point_change_eV": -0.06, "prefactor_THz": {"100 °C": 74.0, "250 °C": 61.0, "400 °C": 56.0}}], "rates": {"100 °C": {"prefactor_THz": 6900.0, "log10_of_the_rate_per_second": {"r²SCAN": -2.8, "HSE06": -4.3, "DD-PBE0": -4.4, "HISS": -7.7, "HSE06, relaxed": -4.3}, "range_in_decades": 4.9, "H's_rate_over_D's": 1.2}, "250 °C": {"prefactor_THz": 1900.0, "log10_of_the_rate_per_second": {"r²SCAN": 1.9, "HSE06": 0.8, "DD-PBE0": 0.7, "HISS": -1.5, "HSE06, relaxed": 0.8}, "range_in_decades": 3.4, "H's_rate_over_D's": 1.2}, "400 °C": {"prefactor_THz": 960.0, "log10_of_the_rate_per_second": {"r²SCAN": 4.5, "HSE06": 3.6, "DD-PBE0": 3.6, "HISS": 1.8, "HSE06, relaxed": 3.6}, "range_in_decades": 2.6, "H's_rate_over_D's": 1.2}}, "notes": ["Its rates, and H's over D's (in r²SCAN), count the other saddle given too, while the barrier and the prefactor beside them are those of r²SCAN's highest alone. A height over it is from single points at both saddles, as the search left them, with spin tested only at a narrow gap. Relaxed HSE06 takes HSE06's."]}], "notes": ["The search ended while the defect was still finding lower forms, so few of this one's hops were tried."]}, {"charge": "−1", "start": {"hydrogen_is": "H on metal", "hydrogen": [{"nearest_O_Å": 2.365, "its_metals": "Zn at 1.62 Å (3 O), Zn at 1.93 Å (4 O), In at 2.22 Å (5 O)", "Bader_charge_e": -0.47}]}, "search": "43 relaxations at neighbouring places, 22 NEBs and 25 saddles", "ionising": "It can give electrons to the conduction band, as it becomes a hydroxyl. In r²SCAN the lowest such way found has its top 0.79 eV over the start. That is only an upper bound, and has no rate, since the band lies well over its true edge at this k-point.", "hops": [{"hop": "H moves among the metals", "saddles_on_the_way": 2, "H_moves_Å": [2.85], "film's_change": {"furthest_move": "O by 1.40 Å", "move_over_0.5_Å": "3 O", "bonds_broken": "4 Zn–O", "bonds_made": "1 Zn–O"}, "saddle": {"its_unstable_mode_moves_most": "H", "hydrogen": [{"nearest_O_Å": 2.333, "its_metals": "Zn at 1.72 Å (3 O), In at 2.08 Å (4 O)", "Bader_charge_e": -0.43}], "atoms_within_3.5_Å_of_the_moving_H_xyz": "H 0.00 0.00 0.00; Zn 0.41 -1.67 -0.05; In -1.80 0.25 -1.01; O 0.41 0.98 2.08; O -0.72 -1.44 -1.72; Zn 1.94 1.27 0.87; Zn -1.42 1.42 1.47; O -1.49 2.20 -0.28; O -0.18 -2.02 1.80; O 2.95 -0.15 -0.02; Zn -2.15 -1.71 1.52; O 1.36 0.90 -2.80; Zn 0.06 -0.64 3.20; Zn 0.75 2.55 -1.94; Zn -0.13 -0.36 -3.30; O -2.69 0.04 2.08; O 2.13 2.71 -0.46", "imaginary_wavenumber_cm⁻¹": 105}, "end": {"hydrogen_is": "H on metal", "hydrogen": [{"nearest_O_Å": 2.431, "its_metals": "In at 1.83 Å (4 O), Zn at 1.89 Å (4 O), Zn at 1.93 Å (4 O), Zn at 2.25 Å (3 O)", "Bader_charge_e": -0.44}]}, "end_over_the_start_eV": {"r²SCAN": 0.2, "HSE06": 0.21, "DD-PBE0": 0.21, "HISS": 0.29}, "barrier_eV": {"r²SCAN": 0.37, "HSE06": 0.44, "DD-PBE0": 0.44, "HISS": 0.56, "HSE06, relaxed": 0.43}, "barrier's_range_across_methods": {"eV": 0.18, "percent_of_their_mean": 41}, "zero-point_change_eV": -0.03, "other_saddles_that_slow_it": [{"over_r²SCAN's_highest_eV": {"r²SCAN": -0.03, "HSE06": -0.07, "DD-PBE0": -0.07, "HISS": -0.18}, "imaginary_wavenumber_cm⁻¹": 82, "zero-point_change_eV": 0.01, "prefactor_THz": {"100 °C": 8.5, "250 °C": 9.3, "400 °C": 9.7}}], "rates": {"100 °C": {"prefactor_THz": 12.0, "log10_of_the_rate_per_second": {"r²SCAN": 7.9, "HSE06": 7.1, "DD-PBE0": 7.1, "HISS": 5.6, "HSE06, relaxed": 7.2}, "range_in_decades": 2.3, "H's_rate_over_D's": 1.2}, "250 °C": {"prefactor_THz": 9.9, "log10_of_the_rate_per_second": {"r²SCAN": 9.2, "HSE06": 8.7, "DD-PBE0": 8.7, "HISS": 7.6, "HSE06, relaxed": 8.8}, "range_in_decades": 1.6, "H's_rate_over_D's": 1.1}, "400 °C": {"prefactor_THz": 8.9, "log10_of_the_rate_per_second": {"r²SCAN": 10.0, "HSE06": 9.6, "DD-PBE0": 9.6, "HISS": 8.8, "HSE06, relaxed": 9.6}, "range_in_decades": 1.2, "H's_rate_over_D's": 1.1}}, "notes": ["At the end, relaxing in HSE06 led to another structure, with a move of 0.8 Å, so that has no value.", "Its rates, and H's over D's (in r²SCAN), count the other saddle given too, while the barrier and the prefactor beside them are those of r²SCAN's highest alone. A height over it is from single points at both saddles, as the search left them, with spin tested only at a narrow gap. Relaxed HSE06 takes HSE06's."]}, {"hop": "H moves among the metals", "saddles_on_the_way": 1, "H_moves_Å": [2.96], "film's_change": {"furthest_move": "O by 1.96 Å", "move_over_0.5_Å": "2 O", "bonds_broken": "4 Zn–O", "bonds_made": "2 Zn–O"}, "saddle": {"its_unstable_mode_moves_most": "O", "hydrogen": [{"nearest_O_Å": 2.33, "its_metals": "Zn at 1.67 Å (3 O), Zn at 1.82 Å (3 O), Zn at 2.03 Å (4 O)", "Bader_charge_e": -0.43}], "moving_O's_metals": "Zn at 1.93 Å (4 O), In at 2.03 Å (5 O), Zn at 2.12 Å (5 O)", "atoms_within_3.5_Å_of_the_moving_O_xyz": "O 0.00 0.00 0.00; Zn -0.77 1.49 0.96; In 0.06 -0.40 -1.99; Zn 2.09 -0.09 0.33; Zn 0.02 -0.83 2.42; Zn -2.03 -1.62 0.31; H -0.80 -2.02 1.59; O 1.60 -1.58 1.64; O 0.97 -2.22 -1.42; Zn 0.65 -2.83 0.42; O 0.30 1.19 2.67; O -0.62 2.91 -0.38; O 2.45 2.05 -0.33; O -1.37 1.08 -2.74; O -2.39 1.04 2.01", "imaginary_wavenumber_cm⁻¹": 87}, "end": {"hydrogen_is": "H on metal", "hydrogen": [{"nearest_O_Å": 2.466, "its_metals": "Zn at 1.72 Å (4 O), Zn at 1.81 Å (4 O)", "Bader_charge_e": -0.43}]}, "end_over_the_start_eV": {"r²SCAN": 0.02, "HSE06": 0.12, "DD-PBE0": 0.12, "HISS": 0.23, "HSE06, relaxed": 0.11}, "barrier_eV": {"r²SCAN": 0.39, "HSE06": 0.45, "DD-PBE0": 0.46, "HISS": 0.6, "HSE06, relaxed": 0.45}, "barrier's_range_across_methods": {"eV": 0.22, "percent_of_their_mean": 46}, "zero-point_change_eV": -0.03, "rates": {"100 °C": {"prefactor_THz": 13.0, "log10_of_the_rate_per_second": {"HSE06": 7.0, "DD-PBE0": 6.9, "HISS": 5.0, "HSE06, relaxed": 7.1}, "range_in_decades": 2.1, "H's_rate_over_D's": 1.0}, "250 °C": {"prefactor_THz": 12.0, "log10_of_the_rate_per_second": {"HSE06": 8.7, "DD-PBE0": 8.7, "HISS": 7.3, "HSE06, relaxed": 8.8}, "range_in_decades": 1.5, "H's_rate_over_D's": 1.0}, "400 °C": {"prefactor_THz": 12.0, "log10_of_the_rate_per_second": {"HSE06": 9.7, "DD-PBE0": 9.6, "HISS": 8.5, "HSE06, relaxed": 9.7}, "range_in_decades": 1.2, "H's_rate_over_D's": 1.0}}, "notes": ["At the saddle, in r²SCAN, the highest filled level lies over the conduction edge or within 0.3 eV of it, so in a larger cell the band may take its electrons.", "At the end, in r²SCAN, the highest filled level lies over the conduction edge or within 0.3 eV of it, so in a larger cell the band may take its electrons."]}]}], "note_on_the_runs": "A run of rough relaxations has up to four, with the time of all and the steps of the longest.", "run_times": ["rough r²SCAN relaxations of a search, in our DFT code, 21 runs (154 atoms): 73 to 505 s each on 8 vCPUs (AMD EPYC, Intel Xeon).", "rough r²SCAN bands, with their saddles and descents, in our DFT code, 122 runs (154 atoms): 109 to 1,678 s each on 8 vCPUs (AMD EPYC, Intel Xeon).", "rough r²SCAN relaxations of a search, in our DFT code, 4 runs (154 atoms): 359 to 449 s each on 4 vCPUs (AMD EPYC).", "r²SCAN saddle search and single point, in our DFT code, 6 runs (154 atoms): 187 to 326 s each on 8 vCPUs (AMD EPYC, Intel Xeon).", "single points in HSE06, DD-PBE0, HISS, with the search for lower states, in our DFT code, 6 runs (154 atoms): 35 to 45 s each on one H100.", "HSE06 saddle search and single point, in our DFT code, 3 runs (154 atoms): 27 to 38 s each on one H100.", "r²SCAN relaxation and single point, in our DFT code, 5 runs (154 atoms): 134 to 219 s each on 8 vCPUs (AMD EPYC, Intel Xeon).", "HSE06 relaxation and single point, in our DFT code, 3 runs (154 atoms): 24 to 31 s each on one H100.", "the whole cell's rough r²SCAN force constants, by finite differences, in our DFT code, 6 runs (154 atoms): 148 to 192 s each on one H100.", "single points in HSE06, DD-PBE0, HISS, with the search for lower states, in our DFT code, 4 runs (154 atoms): 34 to 79 s each on one H200.", "HSE06 saddle search and single point, in our DFT code, 2 runs (154 atoms): 23 to 24 s each on one H200.", "HSE06 relaxation and single point, in our DFT code, 2 runs (154 atoms): 19 to 29 s each on one H200.", "the whole cell's rough r²SCAN force constants, by finite differences, in our DFT code, 3 runs (154 atoms): 141 to 164 s each on one H200.", "single points in r²SCAN, HSE06, DD-PBE0, HISS, with the search for lower states, in our DFT code, 4 runs (154 atoms): 42 to 45 s each on one H100."]}